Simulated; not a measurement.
{"formula": "C17H16O3S", "space_group": "P-1", "property": "orbital make-up of the electronic states", "method": {"name": "r²SCAN+rVV10, with Löwdin's projections of the states", "program": "our DFT code", "known_error": "In our tests on 61 crystals, our DFT code and VASP agreed within 0.05 eV on a centre and 1 point on a share nine times in ten, but another choice of orbitals often changes a share by 10 to 60% of itself, and typically moves a centre by 0.1 eV, or by 0.3 for an early metal's d and 0.7 for a metal's p."}, "notes": ["Our DFT code projects the states on free atoms' orbitals, made orthogonal by Löwdin's method, and our own script averages over energy, so counts and shares are approximate.", "A shell's centre is the mean energy of the middle 80% of its filled states, over all its element's atoms, and its marks are the means around their 10% and 90% points. Its count includes its share of the bonds, so a formally empty shell has one too.", "Energies are from the valence-band top, and states are counted down to −12 eV. A shell may have gaps between its marks, so its centre is a mean and needn't be a level. Weight in a distant band can pull a mark far out, and the centre too.", "The shares of the highest filled and the lowest empty state are means over any states that are degenerate with them. Those within 0.3 eV can differ, since a flatter band nearby can outweigh that state.", "The rest of the states lies in shells that aren't named, such as most elements' outer s, or in no orbital, as between the atoms.", "The remaining notes are on the crystal's structure and ground state.", "In a crystal of molecules, the gap in r²SCAN+rVV10 was typically 35 to 45% narrower than by G₀W₀ in our tests."], "caution": "Some of these results are doubtful; see the notes after them.", "structure": {"cell": {"a": 7.194, "b": 9.966, "c": 10.977, "alpha": 115.43, "beta": 88.75, "gamma": 106.92}, "sites": [["C", "2i", 0.082, 0.2494, 0.2097], ["C", "2i", 0.0554, 0.6574, 0.77], ["C", "2i", 0.0911, 0.6109, 0.8685], ["C", "2i", 0.1377, 0.8188, 0.3863], ["C", "2i", 0.156, 0.6193, 0.6559], ["C", "2i", 0.19, 0.8309, 0.268], ["C", "2i", 0.2043, 0.9542, 0.5059], ["C", "2i", 0.228, 0.5342, 0.8571], ["C", "2i", 0.2489, 0.1621, 0.8678], ["C", "2i", 0.269, 0.1197, 0.7233], ["C", "2i", 0.2895, 0.5382, 0.6405], ["C", "2i", 0.3034, 0.9725, 0.2688], ["C", "2i", 0.3206, 0.0968, 0.5119], ["C", "2i", 0.327, 0.4986, 0.7423], ["C", "2i", 0.352, 0.9796, 0.1374], ["C", "2i", 0.3704, 0.1062, 0.3916], ["C", "2i", 0.3621, 0.2019, 0.6548], ["H", "2i", -0.0061, 0.8742, 0.8559], ["H", "2i", 0.0104, 0.6369, 0.956], ["H", "2i", 0.0532, 0.7084, 0.3845], ["H", "2i", 0.1362, 0.2574, 0.3053], ["H", "2i", 0.0974, 0.1576, 0.8855], ["H", "2i", 0.1307, 0.6532, 0.5777], ["H", "2i", 0.1462, 0.726, 0.1724], ["H", "2i", 0.2061, 0.2873, 0.1605], ["H", "2i", 0.228, 0.9858, 0.0861], ["H", "2i", 0.2607, 0.5049, 0.9368], ["H", "2i", 0.2827, 0.0786, 0.8962], ["H", "2i", 0.3458, 0.2792, 0.932], ["H", "2i", 0.3645, 0.5083, 0.5507], ["H", "2i", 0.3862, 0.8753, 0.0667], ["H", "2i", 0.4622, 0.2149, 0.3938], ["H", "2i", 0.4756, 0.0828, 0.1545], ["O", "2i", 0.1731, 0.969, 0.6344], ["O", "2i", 0.3786, 0.5806, 0.3761], ["O", "2i", 0.4116, 0.5543, 0.1407], ["S", "2i", 0.4992, 0.3982, 0.7244]], "relaxed_in": "r²SCAN+rVV10", "starting_structure": "a measured one from the Crystallography Open Database"}, "values": {"filled_shells": {"C 2p": {"electrons_per_atom": 2.9, "centre_eV": -4.95, "lower_mark_eV": -9.3, "upper_mark_eV": -1.3}, "H 1s": {"electrons_per_atom": 0.7, "centre_eV": -5.56, "lower_mark_eV": -9.6, "upper_mark_eV": -3.3}, "O 2p": {"electrons_per_atom": 4.6, "centre_eV": -4.32, "lower_mark_eV": -8.2, "upper_mark_eV": -2.2}, "S 3p": {"electrons_per_atom": 1.7, "centre_eV": -7.71, "lower_mark_eV": -10.9, "upper_mark_eV": -5.1}}, "shares_within_0.3_eV_of_the_valence_band_top_percent": {"C 2p": 94, "H 1s": 4, "O 2p": 1, "the rest": 1}, "shares_within_0.3_eV_of_the_conduction_band_bottom_percent": {"C 2p": 76, "O 2p": 6, "H 1s": 5, "S 3p": 4, "the rest": 8}, "shares_of_the_highest_filled_state_percent": {"C 2p": 95, "H 1s": 4, "O 2p": 1, "the rest": 1}, "shares_of_the_lowest_empty_state_percent": {"C 2p": 78, "H 1s": 5, "O 2p": 5, "S 3p": 4, "the rest": 8}}, "ground_state": {"method": "r²SCAN+rVV10", "program": "our DFT code", "energy_above_hull_meV_per_atom": 186, "magnetic_order": "none"}, "notes_on_the_results": {"notes": ["What a shell has below the lowest energy that is counted, as in the 2s bands of N, O and F, is left out, so its count can be short. That limit may run through a band here, so the marks and centres of S 3p may depend on it.", "The remaining notes are on the crystal's structure and ground state.", "Its volume ends 6% smaller than in the measured structure from which it began. The calculation leaves out thermal and zero-point expansion."]}, "run_times": {"this_property": ["Our DFT code, r²SCAN+rVV10 single point with density of states (74 atoms, 36 k-points, 336-point k-mesh for the density of states): 4.2 min on 16 vCPUs (Intel Xeon)."]}}